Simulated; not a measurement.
{"formula": "Sc6CN2", "space_group": "C2/m", "property": "surface energy and work function", "of": {"face": "(2 0 -1)", "termination": "3 Sc, with CN2 at 1.23 Å beneath it as cut"}, "method": {"name": "r²SCAN on a slab", "program": "dft", "known_error": "In our r²SCAN tests, work functions were 0.2 eV too low on average and up to 0.7 (37 faces of 16 crystals), and five elements' mean surface energies within 21% of measurement; compounds' are untested."}, "notes": ["The surface stress is rough: in our test on one face of a metal, it went from 0.8 to 1.9 N/m with the mesh and the thickness.", "The cut breaks 32.7 Sc–Sc (3.45 to 3.50 Å) bonds per nm², for the two new faces together.", "The slab is bare and stoichiometric. A learned potential (PET-OMat) chose its cut and starting positions, from which r²SCAN relaxed it. A reconstruction may have been missed, and no other thickness was tried."], "structure": {"cell": {"a": 14.286, "b": 3.256, "c": 6.57, "beta": 104.06}, "sites": [["Sc", "4i", 0.1626, 0, 0.0983], ["Sc", "4i", 0.1722, 0, 0.5711], ["Sc", "4i", 0.4947, 0, 0.7598], ["C", "2a", 0, 0, 0], ["N", "4i", 0.3315, 0, 0.6635]], "relaxed_in": "r²SCAN", "starting_structure": "a calculated one from the Alexandria database", "slab": {"atoms": 27, "thickness_A": 16.2, "surface_cell": {"a": 3.26, "b": 8.6, "gamma": 79.1}}}, "values": {"surface_energy_J_per_m2": 1.42, "work_function_eV": 4.41, "tensile_surface_stress_averaged_over_directions_N_per_m": 0.9, "outer_atoms_move_out_from_slab_middle_A": {"Sc": 0.01}}, "ground_state": {"method": "r²SCAN", "program": "dft", "energy_above_hull_meV_per_atom": 22, "magnetic_order": "none"}, "run_times": {"this_property": ["The learned potential PET-OMat, first guess at the structure, which DFT may not use (9 atoms): 14 s on 4 vCPUs (Intel Xeon).", "The learned potential PET-OMat, screening and relaxations of candidate slabs, 3 runs (at most 112 atoms): from 43 s (1 face) to 1.9 min (16 faces) on 16 vCPUs, summing to 3.5 min.", "r²SCAN relaxation in a fixed cell (27 atoms, 60 k-points, cell with vacuum, 6 steps): 1.9 min on 4 vCPUs (AMD EPYC 9R45).", "r²SCAN single point, 2 runs: 23 s (9 atoms, 1,530 k-points) and 42 s (27 atoms, 119 k-points, cell with vacuum) on 16 vCPUs (AMD EPYC).", "r²SCAN single point (9 atoms, 1,547 k-points): 90 s on 4 vCPUs (Intel Xeon 6975P-C).", "r²SCAN relaxation in a fixed cell, 4 runs (cell with vacuum): from 20 s (18 atoms, 72 k-points, 5 steps) to 87 s (36 atoms, 30 k-points, 5 steps) on 16 vCPUs (AMD EPYC), summing to 2.9 min.", "r²SCAN single point, 6 runs: from 18 s (18 atoms, 153 k-points, cell with vacuum) to 94 s (36 atoms, 72 k-points, cell with vacuum) on 16 vCPUs (AMD EPYC), summing to 4.9 min.", "Together these used 3.5 vCPU-hours.", "These runs were for 5 cuts of its faces together."]}}